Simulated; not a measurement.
{"formula": "AgAlS2", "space_group": "I-42d", "property": "point defect", "of": {"defect": "Sr on Ag's site"}, "method": {"name": "HSE06 supercell at one k-point, with the atoms held where r²SCAN left them after a search in PBEsol, and corrected for its size", "program": "VASP 6.6.1, with our DFT code for the band gap and the permittivities, and pydefect 0.10.1 for the correction", "known_error": "Twenty donors' levels were 0.13 eV from measured ones on average, but the eight deeper than 0.1 eV were 0.3 off and the worst 1.2."}, "notes": ["Charges from +1 to −1 were calculated, in a supercell of 48 atoms whose images lie 10.4 Å apart. There, at one mean-value k-point, away from Γ, VASP relaxed eight defect structures with PBEsol, and then, with r²SCAN, the best at each charge that the defect held. A relaxation stops, often at its first step in the second functional, once it is predicted to gain under 4 meV more in the first or 8 meV in the second, and that gain is counted. One that runs out of steps may have up to 50 meV left. The size correction (after Kumagai and Oba) uses a static permittivity of 7.5 to 7.7 by axis.", "A DX centre isn't ruled out, since the search has missed that deep state of charge −1 in other such donors. Only the nearest neighbours are listed, so longer bonds may be left out.", "The remaining notes are on the crystal's structure and ground state.", "r²SCAN puts Cu's and Ag's filled d levels too high, so such a compound's gap is typically 0.6 to 1.1 eV too narrow, and can close."], "caution": "Some of these results are doubtful; see the notes after them.", "values": {"host_band_gap_eV": 3.15, "stable_charges": [1, 0], "transition_levels": [{"charges": "+1/0", "above_valence_band_eV": 3.1, "below_conduction_band_eV": 0.06, "kind": "shallow donor"}]}, "structure": {"cell": {"a": 5.732, "c": 10.34}, "sites": [["Ag", "4a", 0, 0, 0], ["Al", "4b", 0, 0, 0.5], ["S", "8d", 0.2953, 0.25, 0.125]], "relaxed_in": "r²SCAN", "starting_structure": "a measured one from the Crystallography Open Database"}, "ground_state": {"method": "r²SCAN", "program": "our DFT code", "energy_above_hull_meV_per_atom": 0, "magnetic_order": "none"}, "notes_on_the_results": {"notes": ["VASP then ran HSE06 on two of the defect's structures and on the perfect cell, with the atoms held. Those are the states that were stable in r²SCAN or might become so, and the hybrid hasn't tested any other charge. The valence-band top is the perfect cell's highest level, moved by r²SCAN's step from its k-point to the true top, and the gap of 3.2 eV is HSE06's by our DFT code.", "As the Fermi level rises through the gap, the defect's charge goes from +1 to 0. (+1/0) is shallow: no deeper state of its electron was found, and a hydrogen-like model with a calculated band mass of 0.25 free-electron masses binds it by roughly 0.058 eV. No negative state was found to be stable in the gap.", "Counting from the valence-band top, the study from r²SCAN's energies, in the same gap, has (+1/0) shallow, about 0.058 eV from the conduction-band bottom by a hydrogen-like model.", "At a charge of +1, it has 4 S at 2.79 Å, where Ag had 4 S at 2.57 Å.", "In HSE06 some of the charge is in a band at a charge of 0, so that state is left out.", "These further numbers aren't settled. A state at a charge of 0 isn't counted, since some of the charge is in a band. If it is counted, then by HSE06's own states, at +1 and 0, (+1/0) lies 0.48 eV inside the conduction band. The energy of so spread an electron depends on the cell. At its one k-point, the perfect crystal's lowest empty level lies 0.86 eV above the conduction-band bottom, and the electron gains up to 0.13 eV by exchange with itself.", "A shallow level's depth isn't the hybrid's own, since the model takes its mass and permittivity from the study in r²SCAN. HSE06 often makes so wide a gap too narrow, by a few tenths of an eV or, in the widest, by over 2 eV, so levels may lie further from one edge or both than is given, and one just inside the true gap may be missed."]}, "run_times": {"this_property": ["Our DFT code, r²SCAN single point (8 atoms, 75 k-points): 3 s on 4 vCPUs (AMD EPYC).", "Our DFT code, HSE06 single point with band energies (8 atoms, 75 k-points, bands at 2 k-points): 19 s on 16 vCPUs (AMD EPYC).", "Our DFT code, r²SCAN single point with band energies (8 atoms, 5×5×5 k-mesh, bands at 4 k-points): 4 s on 4 vCPUs (AMD EPYC).", "Our DFT code, r²SCAN DFPT Γ-point phonons, permittivity and Born charges with their ground state (8 atoms, 5×5×5 k-mesh, 5×5×5 k-mesh for the density and further k-points of its own for the field's response): 40 s on 16 vCPUs (Intel Xeon).", "pydefect, finite-size charge corrections, 8 runs: 1 to 2 s each on 4 vCPUs (AMD EPYC), summing to 15 s.", "Its runs, timed or not, include those on the perfect crystal, and the semilocal search for the defect's structures."]}}